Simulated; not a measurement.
{"material": "amorphous La₂O₃", "defect": "In in place of La", "method": "These results are calculated by density functional theory, in the hybrid HSE06 unless a key names another functional. The film is modelled by 6 periodic cells, with no surface, which were chosen from 9 for a low energy and a wide gap. First the learned potential PET-MAD-S 1.6 quenched them from the melt at about 400 K/ps, with springs to keep hot anions from pairing. r²SCAN then aged each by keeping whichever of over 100 local disturbances lowered it, and r²SCAN+rVV10 relaxed it to zero stress. Plain r²SCAN then relaxed its atoms once more. Each site is a random La atom of a cell. The film only relaxes about the defect, and isn't melted or annealed with it, so an impurity that was there during growth may be bonded otherwise. Our plane-wave PAW DFT code relaxed each charge at fixed volume and spin, first in r²SCAN (500 eV) from distorted starts and from the neighbouring charges' structures, and then in HSE06 (450 eV) from the best of those, at Γ. Spin–orbit coupling and zero-point motion are left out. Charged cells have Kumagai and Oba's correction, and vertical levels that of Gake et al., both in our own code, with the film's dielectric constants from perturbation theory in r²SCAN, at Γ in one to three of its cells.", "known_error": "In our tests, mostly on vacancies, H and main-group guests in oxides and nitrides, a site's thermodynamic level in HSE06 moved by 0.05 eV in VASP at the same structures (root mean square), by 0.2 in a cell four times as large, and by 0.2 with 60% more starts, which moved a mean of six sites by 0.1. Most hardly moved, and a few by 1 eV or more. Those starts moved HSE06's vertical levels by 0.4 eV, and formation energies in both HSE06 and r²SCAN by 0.2, apart from two sites in Si₃N₄. Where we compared them, HSE06's gaps of such cells lay from about 1.5 eV under measured ones (SiO₂ and AlN) to about 1 over (Nb₂O₅), so whether a level near an edge is in a real film's gap isn't settled.", "check_against_measurements": "In HSE06, eleven vertical levels in amorphous oxides were 0.9 eV from measured absorption, photoemission and detrapping energies (root mean square), which misses our bar of 0.6, though an absorption also has the attraction that these leave out. The error in a change was 1.2 eV, against 2.1 for predicting none. HSE06's thermodynamic levels in two silicate glasses failed against redox potentials in melts: under 80% of pairs were in order, and changes were worse than predicting none. A melt compensates each charge and these cells don't, and the errors follow the defect's charge, by about 1 eV for each unit.", "definitions": "A level is the Fermi level at which two relaxed charges are equal in energy, whatever barrier lies between them. A vertical level keeps the atoms of its first charge, and has no attraction between electron and hole. Each method's edges are its own highest filled and lowest empty levels of the same cell with nothing added. They can be tail states, and they and the film's own traps can lie on the miscoordinated atoms that a fast quench leaves. U is the level at which a charge gains an electron less that at which it loses one. It is given only at sites where every carrier is on or beside the defect, and the spin on the In changes in both steps with no bond between anions made or broken, so its mean needn't be the difference of the mean levels. A carrier counts as spread if under about half of it lies in a sphere of 15 atoms' volume. So small a cell can't hold a shallow, hydrogen-like state. A state with no unpaired electron is spin-restricted. Each method has its own state of each charge, which is the lowest that it found, except that one with a spread carrier has to be 0.7 eV lower to count, and one with a carrier trapped elsewhere 0.5 eV. Charges that weren't tried can be lower, as the film itself can trap further carriers. A bond is any contact within 0.45 Å of the covalent radii's sum that no third atom bridges at over 80°. Formation energies have the Fermi level at the method's own valence edge, and exchange atoms with tetragonal In and double hcp La. They leave out what the glass itself gained, where undoing the defect shows a gain. If the In held all the change, its formal valence would be the charge plus 3.", "charges_tried": ["+1", "0", "−1", "−2"], "sites": 5, "further_sites_left_out_as_their_cells_began_to_crystallise_in_the_search": ["site 1 of 6"], "levels": [{"charges": "+1/0", "above_valence_edge_in_hse06_ev": {"mean": 0.6, "standard_deviation": 0.32, "sites": 5}, "below_conduction_edge_in_hse06_ev": {"mean": 4.12, "standard_deviation": 0.33, "sites": 5}, "above_valence_edge_by_site_in_hse06_ev": [0.74, 0.36, 0.67, 0.21, 1.02], "above_valence_edge_where_all_carriers_are_on_or_beside_the_defect_in_hse06_ev": {"mean": 0.58, "standard_deviation": 0.37, "sites": 4}, "above_valence_edge_in_r2scan_ev": {"mean": 0.04, "standard_deviation": 0.28, "sites": 5}, "notes_on_hse06": ["At 4 of the 5 sites the spin changes on the atoms beside the In, and hardly on the In itself.", "At 1 of the 5 sites a carrier lies mainly on the film's atoms beyond the defect's first neighbours at charge +1, in a trap that the film has anyway or that the defect made."]}, {"charges": "0/−1", "above_valence_edge_in_hse06_ev": {"mean": 3.54, "standard_deviation": 0.23, "sites": 5}, "below_conduction_edge_in_hse06_ev": {"mean": 1.19, "standard_deviation": 0.26, "sites": 5}, "above_valence_edge_by_site_in_hse06_ev": [3.65, 3.64, 3.22, 3.8, 3.39], "above_valence_edge_where_all_carriers_are_on_or_beside_the_defect_in_hse06_ev": {"mean": 3.47, "standard_deviation": 0.21, "sites": 4}, "above_valence_edge_in_r2scan_ev": {"mean": 2.79, "standard_deviation": 0.23, "sites": 5}, "notes_on_hse06": ["At 1 of the 5 sites a carrier lies mainly on the film's atoms beyond the defect's first neighbours at charge −1, in a trap that the film has anyway or that the defect made."]}, {"charges": "−1/−2", "above_valence_edge_in_hse06_ev": {"mean": 2.93, "standard_deviation": 0.39, "sites": 5}, "below_conduction_edge_in_hse06_ev": {"mean": 1.79, "standard_deviation": 0.4, "sites": 5}, "above_valence_edge_by_site_in_hse06_ev": [2.84, 2.61, 2.8, 3.61, 2.8], "above_valence_edge_where_all_carriers_are_on_or_beside_the_defect_in_hse06_ev": {"mean": 2.77, "standard_deviation": 0.1, "sites": 4}, "above_valence_edge_in_r2scan_ev": {"mean": 2.26, "standard_deviation": 0.41, "sites": 5}, "notes_on_hse06": ["At 1 of the 5 sites a carrier lies mainly on the film's atoms beyond the defect's first neighbours at charge −1, in a trap that the film has anyway or that the defect made."]}, {"charges": "0/−2", "above_valence_edge_in_hse06_ev": {"mean": 3.24, "standard_deviation": 0.28, "sites": 5}, "below_conduction_edge_in_hse06_ev": {"mean": 1.49, "standard_deviation": 0.3, "sites": 5}, "above_valence_edge_by_site_in_hse06_ev": [3.25, 3.12, 3.01, 3.7, 3.1], "above_valence_edge_in_r2scan_ev": {"mean": 2.52, "standard_deviation": 0.29, "sites": 5}}], "vertical_levels": [{"from_charge": "+1", "to_charge": "0", "above_valence_edge_in_hse06_ev": {"mean": 2.29, "standard_deviation": 0.42, "sites": 4}, "below_conduction_edge_in_hse06_ev": {"mean": 2.42, "standard_deviation": 0.41, "sites": 4}, "above_valence_edge_by_site_in_hse06_ev": [2.64, 1.93, null, 1.91, 2.67], "notes_on_hse06": ["At 1 of the 5 sites there is no value, as a carrier lay away from the defect, the orbital nearest the gap wasn't the defect's, the changed state wasn't found on it, or a calculation failed. The mean leaves such sites out."]}, {"from_charge": "0", "to_charge": "+1", "above_valence_edge_in_hse06_ev": {"mean": -0.28, "sites": 1}, "below_conduction_edge_in_hse06_ev": {"mean": 4.91, "sites": 1}, "above_valence_edge_by_site_in_hse06_ev": [null, null, null, null, -0.28], "notes_on_hse06": ["At 4 of the 5 sites there is no value, as a carrier lay away from the defect, the orbital nearest the gap wasn't the defect's, the changed state wasn't found on it, or a calculation failed. The mean leaves such sites out.", "At 1 of the 5 sites it lies within the valence band."]}, {"from_charge": "0", "to_charge": "−1", "above_valence_edge_in_hse06_ev": {"mean": 4.69, "sites": 1}, "below_conduction_edge_in_hse06_ev": {"mean": 0.12, "sites": 1}, "above_valence_edge_by_site_in_hse06_ev": [null, null, 4.69, null, null], "notes_on_hse06": ["At 4 of the 5 sites there is no value, as a carrier lay away from the defect, the orbital nearest the gap wasn't the defect's, the changed state wasn't found on it, or a calculation failed. The mean leaves such sites out."]}, {"from_charge": "−1", "to_charge": "0", "above_valence_edge_in_hse06_ev": {"mean": 1.79, "standard_deviation": 0.3, "sites": 4}, "below_conduction_edge_in_hse06_ev": {"mean": 2.94, "standard_deviation": 0.39, "sites": 4}, "above_valence_edge_by_site_in_hse06_ev": [1.49, 2.16, 1.62, null, 1.88], "notes_on_hse06": ["At 1 of the 5 sites there is no value, as a carrier lay away from the defect, the orbital nearest the gap wasn't the defect's, the changed state wasn't found on it, or a calculation failed. The mean leaves such sites out."]}, {"from_charge": "−1", "to_charge": "−2", "above_valence_edge_in_hse06_ev": {"mean": 4.13, "standard_deviation": 0.15, "sites": 4}, "below_conduction_edge_in_hse06_ev": {"mean": 0.6, "standard_deviation": 0.24, "sites": 4}, "above_valence_edge_by_site_in_hse06_ev": [3.96, 4.32, 4.07, null, 4.18], "notes_on_hse06": ["At 1 of the 5 sites there is no value, as a carrier lay away from the defect, the orbital nearest the gap wasn't the defect's, the changed state wasn't found on it, or a calculation failed. The mean leaves such sites out."]}, {"from_charge": "−2", "to_charge": "−1", "above_valence_edge_in_hse06_ev": {"mean": 1.47, "standard_deviation": 0.21, "sites": 5}, "below_conduction_edge_in_hse06_ev": {"mean": 3.25, "standard_deviation": 0.15, "sites": 5}, "above_valence_edge_by_site_in_hse06_ev": [1.68, 1.14, 1.62, 1.51, 1.41]}], "u_by_charge_in_hse06_ev": {"−1": {"mean": -0.71, "standard_deviation": 0.27, "sites": 4}}, "states_in_hse06": [{"charge": "+1", "sites_by_where_its_carriers_lie": {"on or beside the defect": 4, "some trapped elsewhere in the film": 1}, "sites_where_it_is_the_lowest_of_the_charges_tried_somewhere_in_the_gap": 5, "sites_by_unpaired_electrons": {"1": 5}, "sites_by_element_with_most_spin": {"O": 5}, "the_guests_spin_and_bonds_are_of": "the 4 of these sites with no carrier elsewhere", "spin_on_the_added_In_where_the_state_has_unpaired_electrons": {"mean": -0.01, "standard_deviation": 0.0, "sites": 4}, "bonds_of_the_added_In": {"O": {"mean_number": 5.0, "mean_length_angstrom": 2.16}}, "formation_energy_in_r2scan_ev": {"mean": 4.52, "standard_deviation": 0.44, "sites": 5}}, {"charge": "0", "sites_where_it_is_the_lowest_of_the_charges_tried_somewhere_in_the_gap": 5, "sites_by_unpaired_electrons": {"0": 5}, "bonds_of_the_added_In": {"O": {"mean_number": 4.6, "mean_length_angstrom": 2.12}}, "formation_energy_in_r2scan_ev": {"mean": 4.55, "standard_deviation": 0.2, "sites": 5}}, {"charge": "−1", "sites_by_where_its_carriers_lie": {"on or beside the defect": 4, "some trapped elsewhere in the film": 1}, "sites_where_it_is_the_lowest_of_the_charges_tried_somewhere_in_the_gap": 0, "sites_by_unpaired_electrons": {"1": 5}, "sites_by_element_with_most_spin": {"In": 4, "La": 1}, "the_guests_spin_and_bonds_are_of": "the 4 of these sites with no carrier elsewhere", "spin_on_the_added_In_where_the_state_has_unpaired_electrons": {"mean": 0.44, "standard_deviation": 0.04, "sites": 4}, "bonds_of_the_added_In": {"O": {"mean_number": 4.0, "mean_length_angstrom": 2.2}}, "formation_energy_in_r2scan_ev": {"mean": 7.34, "standard_deviation": 0.31, "sites": 5}}, {"charge": "−2", "sites_by_where_its_carriers_lie": {"on or beside the defect": 5}, "sites_where_it_is_the_lowest_of_the_charges_tried_somewhere_in_the_gap": 5, "sites_by_unpaired_electrons": {"0": 5}, "bonds_of_the_added_In": {"O": {"mean_number": 3.0, "mean_length_angstrom": 2.25}, "La": {"mean_number": 0.6, "mean_length_angstrom": 3.46}}, "formation_energy_in_r2scan_ev": {"mean": 9.6, "standard_deviation": 0.69, "sites": 5}}], "film": {"cells": 6, "atoms_in_a_cell": {"La": 42, "O": 63}, "atoms_of_all_its_cells_by_number_of_bonds_in_r2scan": {"La": {"5": 21, "6": 139, "7": 86, "8": 6}, "O": {"3": 15, "4": 277, "5": 82, "6": 4}}, "density_in_r2scan_rvv10_g_per_cm3": 6.2, "static_dielectric_constant_in_r2scan": 27.33, "electronic_dielectric_constant_in_r2scan": 4.31, "gap_in_hse06_ev": 4.76, "gap_in_r2scan_ev": 3.74, "cells_found_to_trap_one_hole_stably_with_nothing_added_in_hse06": "6 of 6", "level_of_that_hole_above_valence_edge_in_hse06_ev": {"mean": 0.87, "standard_deviation": 0.08, "sites": 6}, "cells_found_to_trap_one_electron_stably_with_nothing_added_in_hse06": "6 of 6", "level_of_that_electron_above_valence_edge_in_hse06_ev": {"mean": 4.09, "standard_deviation": 0.18, "sites": 6}}, "run_times": ["a batch of r²SCAN relaxations in our DFT code, 191 runs (105 atoms): 15 to 905 s each on 16 vCPUs (AMD EPYC, Intel Xeon).", "a batch of HSE06 relaxations in our DFT code, 54 runs (105 atoms): 53 to 1,977 s each on 16 vCPUs (AMD EPYC).", "a batch of HSE06 single points in our DFT code, 6 runs (105 atoms): 149 to 463 s each on 16 vCPUs (AMD EPYC)."]}